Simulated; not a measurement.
{"formula": "C16H13ClO2S", "space_group": "P-1", "property": "point defect", "of": {"defect": "O vacancy", "site": ["O", "2i", 0.3088, 0.6839, 0.301]}, "method": {"name": "HSE06 supercell at one k-point, with the atoms held where r²SCAN+rVV10 left them after a search in PBEsol, and corrected for its size", "program": "VASP 6.6.1, with our DFT code for the band gap and the permittivities, and pydefect 0.10.1 for the correction", "known_error": "Seven anion vacancies' levels were 0.5 eV from measured ones on average."}, "notes": ["VASP then ran HSE06 on one of the defect's structures and on the perfect cell, with the atoms held. Those are the states that were stable in r²SCAN or might become so, and the hybrid hasn't tested any other charge. The valence-band top is the perfect cell's highest level, moved by r²SCAN's step from its k-point to the true top, and the gap of 3.5 eV is HSE06's by our DFT code.", "The remaining notes are on the crystal's structure and ground state.", "In a crystal of molecules, the gap in r²SCAN+rVV10 was typically 35 to 45% narrower than by G₀W₀ in our tests."], "caution": "Some of these results are doubtful; see the notes after them.", "structure": {"cell": {"a": 8.394, "b": 7.443, "c": 10.994, "alpha": 90, "beta": 96.54, "gamma": 109.34}, "sites": [["C", "2i", -0.0142, 0.245, 0.4682], ["C", "2i", 0.0031, 0.2308, 0.2455], ["C", "2i", 0.0694, 0.8421, 0.8712], ["C", "2i", 0.0867, 0.8325, 0.6537], ["C", "2i", 0.0817, 0.7493, 0.4241], ["C", "2i", 0.0581, 0.3408, 0.6684], ["C", "2i", 0.0757, 0.3859, 0.7936], ["C", "2i", 0.2325, 0.9773, 0.8923], ["C", "2i", 0.248, 0.9718, 0.6743], ["C", "2i", 0.2031, 0.3881, 0.6072], ["C", "2i", 0.2395, 0.4768, 0.8498], ["C", "2i", 0.3101, 0.0487, 1.0197], ["C", "2i", 0.3203, 0.0416, 0.7919], ["C", "2i", 0.3195, 0.0395, 0.3364], ["C", "2i", 0.3662, 0.4789, 0.663], ["C", "2i", 0.3831, 0.5239, 0.7875], ["H", "2i", 0.0332, 0.644, 0.1562], ["H", "2i", -0.0005, 0.2113, 0.0514], ["H", "2i", 0.1266, 0.3418, 0.2593], ["H", "2i", 0.2388, 0.128, 0.0599], ["H", "2i", 0.2201, 1.0181, 0.2597], ["H", "2i", 0.3171, 0.0296, 0.5978], ["H", "2i", 0.3056, 0.1362, 0.4057], ["H", "2i", 0.4415, 0.1421, 1.0218], ["H", "2i", 0.3077, 0.9294, 0.0784], ["H", "2i", 0.4453, 0.1497, 0.8048], ["H", "2i", 0.4457, 0.0936, 0.3066], ["H", "2i", 0.4922, 0.4082, 0.1628], ["H", "2i", 0.5232, 0.4914, 0.3855], ["O", "2i", 0.1598, 0.3288, 0.4867], ["O", "2i", 0.3088, 0.6839, 0.301], ["S", "2i", 0.2987, 0.8122, 0.4026], ["Cl", "2i", 0.268, 0.5378, 1.006]], "relaxed_in": "r²SCAN+rVV10", "starting_structure": "a measured one from the Crystallography Open Database"}, "values": {"host_band_gap_eV": 3.48, "stable_charges": [0], "transition_levels": []}, "ground_state": {"method": "r²SCAN+rVV10", "program": "our DFT code", "energy_above_hull_meV_per_atom": 219, "magnetic_order": "none"}, "notes_on_the_results": {"notes": ["Charges from +2 to −2 were calculated, in a supercell of 132 atoms whose images lie 9.2 Å apart. There, at one mean-value k-point, away from Γ, VASP relaxed eight defect structures with PBEsol, and then, with r²SCAN+rVV10, the best at each charge that the defect held. A relaxation stops, often at its first step in the second functional, once it is predicted to gain under 4 meV more in the first or 8 meV in the second, and that gain is counted. One that runs out of steps may have up to 50 meV left. The size correction (after Kumagai and Oba) uses a static permittivity of 2.6 to 4.7 by axis. Of two sites it is on the one that is lowest at a charge of 0, by 2.89 eV in PBEsol. Its other charges were started only there, and on another site its levels may differ.", "The defect is neutral at every Fermi level, with no level found in the gap. No positive state was found to be stable in the gap. No negative state was found to be stable in the gap.", "Counting from the valence-band top, the study from r²SCAN+rVV10's energies, in the same gap, has no level in the gap.", "At a charge of 0, its nearest S (at first 1.50 Å away) moves about 0.05 Å inwards.", "At a charge of 0, HSE06 leaves a force of 0.8 eV/Å, net of any in the perfect cell, on an atom, so that state might gain up to some tenths of an eV by relaxing.", "HSE06 often makes so wide a gap too narrow, by a few tenths of an eV or, in the widest, by over 2 eV, so levels may lie further from one edge or both than is given, and one just inside the true gap may be missed.", "The remaining notes are on the crystal's structure and ground state.", "The crystal's relaxation moved far from the starting structure.", "Its volume ends 6% smaller and its cell's b ends 8% shorter than in the measured structure from which it began. The calculation leaves out thermal and zero-point expansion."]}, "run_times": {"this_property": ["Our DFT code, r²SCAN single point, 2 runs (66 atoms): 13 s (18 k-points) and 26 s (60 k-points) on 16 vCPUs (Intel Xeon).", "Our DFT code, r²SCAN single point with band energies, 4 runs (66 atoms): from 11 s (40 k-points, bands at 4 k-points) to 43 s (18 k-points, bands at 96 k-points) on 16 vCPUs, summing to 91 s.", "Our DFT code, HSE06 single point with band energies (66 atoms, 18 k-points, bands at 2 k-points): 4.5 min on 32 vCPUs (Intel Xeon).", "Our DFT code, r²SCAN DFPT Γ-point phonons, permittivity and Born charges with their ground state (66 atoms, 24 k-points, further k-points of its own for the field's response): 3.0 min on 16 vCPUs (AMD EPYC).", "pydefect, finite-size charge corrections, 6 runs: 3 to 4 s each on 4 vCPUs (AMD EPYC), summing to 21 s.", "Its runs, timed or not, include those on the perfect crystal, and the semilocal search for the defect's structures."]}}